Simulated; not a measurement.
{"formula": "CaUSbO2", "space_group": "I4mm", "property": "Mössbauer parameters", "of": {"nucleus": "121Sb"}, "method": {"name": "r²SCAN", "program": "dft", "known_error": "In our tests its isomer shifts missed 16 measured ones by 0.5 mm/s on average, and its quadrupole couplings missed 83 measured ones of various elements, three of them Sb's, by 10% in the median."}, "notes": ["The parameters are for atoms at rest. Velocities are for the γ ray of 37.13 keV. The coupling is eQVzz, for the ground level's tabulated quadrupole moment Q of −543 mb (Stone, IAEA, INDC(NDS)-0833, 2021).", "The hyperfine field rests on the calculated magnetic order, leaves out its orbital and dipolar parts, and isn't given as a value. At Sb in Pd₂MnSb it was 15% too large (Phys. Rev. C 13, OSTI 7362589).", "The isomer shift is against InSb, from the density at the nucleus by a straight line that is fitted to the measured shifts of 16 sites. In our tests that line put InSb itself at +0.47 mm/s, and not at zero. How well it ranks similar crystals hasn't been tested.", "Spin–orbit coupling is left out, which can move the gradients at and beside U and Sb. In our tests it moved some heavy elements' by next to nothing, and Bi's in Bi₂Se₃ by over half.", "The gradients are those of the magnetic state, whose order, uneven filling of the orbitals or slight distortion can give a site a gradient or an asymmetry that the structure's symmetry forbids.", "A range runs over a site's atoms, which the magnetic state makes differ.", "The remaining notes are on the crystal's structure and ground state.", "A partly filled 5f shell has several states in r²SCAN, and a calculation can end in one that is up to 0.1 eV per atom above the lowest, with another gap and another ranking of the magnetic orders. In our tests, r²SCAN's volumes for metals with moments on uranium ran from 4% too small to 7% too large.", "DFT can miss strong correlation in the 5f bands of uranium, so the real states at the Fermi level may be quite different.", "Without a U, r²SCAN can turn an insulating oxide or halide with moments into a metal.", "r²SCAN can give a metal moments that are too large, or that the real one lacks, and can choose the wrong order."], "caution": "The crystal's structure or ground state is in some doubt; see the notes after the results.", "values": {"sites": {"Sb": {"isomer_shift_mm_per_s": {"from": -0.3, "to": -0.17}, "quadrupole_coupling_mm_per_s": {"from": 12.93, "to": 13.49}, "Vzz_1e21_V_per_m2": {"from": -30.8, "to": -29.5}, "asymmetry": {"from": 0.02, "to": 0.19}, "Vzz_axis": "along c", "contact_hyperfine_field_T": null}}}, "structure": {"cell": {"a": 3.884, "c": 13.111}, "sites": [["Ca", "2a", 0, 0, 0], ["U", "2a", 0, 0, 0.322], ["Sb", "2a", 0, 0, 0.6606], ["O", "4b", 0, 0.5, 0.3986]], "relaxed_in": "r²SCAN", "starting_structure": "a calculated one from the Alexandria database"}, "ground_state": {"method": "r²SCAN", "program": "dft", "energy_above_hull_meV_per_atom": 31, "magnetic_order": "antiferromagnetic", "kind_of_order_is_decided_in_this_method": false}, "notes_on_the_results": {"notes": ["At Sb the calculation gives a contact hyperfine field of size 0.2 to 1.8 T.", "By Löwdin's projections, Sb's valence shell holds 1.64 s and 3.71 p electrons, of which the p orbital along the axis of Vzz holds 1.42 electrons, and the two across it 1.14 each on average. These counts move charge from anions to cations, so they compare only between sites with like neighbours, and to about 0.03 electron. In our tests such counts followed large changes of a gradient, but not always those of about 10%. In a few test crystals an s electron was worth about −19 mm/s of shift, and a p electron +1.", "The remaining notes are on the crystal's structure and ground state.", "The ground state's moments on uranium are the spins alone, without the orbital moments that spin–orbit coupling brings. The real moments on uranium, and their order, may be quite different, and in many such metals they vanish.", "The magnetic order is undecided, since the lowest states are too close to rank with confidence.", "In its magnetic order, a distortion shifts atoms by up to 0.02 Å, which is averaged out in the structure that is given.", "Spin–orbit coupling takes the ground state's density of states at the Fermi level from 0.30 to 0.37 per eV per atom."]}, "run_times": {"this_property": ["r²SCAN single point with electric field gradients (20 atoms, 500 k-points, spin-polarised): 6.1 min on 32 vCPUs (Intel Xeon).", "r²SCAN single point with electric field gradients (20 atoms, 300 k-points, spin-polarised): 19 min on 16 vCPUs (Intel Xeon).", "r²SCAN single point (20 atoms, 400 k-points, spin-polarised): 45 min on 16 vCPUs (Intel Xeon).", "Together these used 20 vCPU-hours."]}}